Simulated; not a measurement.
{"formula": "Rb2NaHoF6", "space_group": "I4/m", "property": "point defect", "of": {"defect": "Ho on Na's site"}, "method": {"name": "HSE06 supercell at one k-point, with the atoms held where r²SCAN left them after a search in PBEsol, and corrected for its size, with the 4f electrons of Ho held in the core, as many as Ho³⁺ has", "program": "VASP 6.6.1, with our DFT code for the band gap and the permittivities, and pydefect 0.10.1 for the correction", "known_error": "This sort of defect wasn't checked systematically, but donors' levels deeper than 0.1 eV were 0.3 eV from measured ones on average, and anion vacancies' 0.5 eV; any level at which the 4f shell of Ho gains or loses an electron is missing, and so is any charge that needs one."}, "notes": ["Charges from +2 to 0 were calculated, in a supercell of 60 atoms whose images lie 10.8 Å apart. There, at one mean-value k-point, away from Γ, VASP relaxed eleven defect structures with PBEsol, and then, with r²SCAN, the best at each charge that the defect held. A relaxation stops, often at its first step in the second functional, once it is predicted to gain under 4 meV more in the first or 8 meV in the second, and that gain is counted. One that runs out of steps may have up to 50 meV left. The size correction (after Kumagai and Oba) uses a static permittivity of 8.1 to 9.1 by axis.", "Only the nearest neighbours are listed, so longer bonds may be left out.", "The remaining notes are on the crystal's structure and ground state.", "Ho is calculated as trivalent, with its 4f electrons held in the core, so their moment and levels are left out. Its PAW file is pslibrary's, regenerated with an added f projector that was set by agreement with VASP.", "The gap in r²SCAN is usually too narrow, but the 4f levels that are left out, above all Pr's and Tb's, can really lie inside a wide gap, and make the real one narrower still."], "caution": "Some of these results are doubtful; see the notes after them.", "structure": {"cell": {"a": 6.21, "c": 8.842}, "sites": [["Rb", "4d", 0, 0.5, 0.25], ["Na", "2a", 0, 0, 0], ["Ho", "2b", 0, 0, 0.5], ["F", "4e", 0, 0, 0.2569], ["F", "8h", 0.2311, 0.2824, 0]], "relaxed_in": "r²SCAN", "starting_structure": "a calculated one from the Materials Project"}, "values": {"host_band_gap_eV": 8.89, "stable_charges": [2, 1, 0], "further_charges_may_be_stable": true, "transition_levels": [{"charges": "+2/+1", "above_valence_band_eV": 7.63, "below_conduction_band_eV": 1.26}, {"charges": "+1/0", "above_valence_band_eV": 7.96, "below_conduction_band_eV": 0.93}]}, "ground_state": {"method": "r²SCAN", "program": "our DFT code", "energy_above_hull_meV_per_atom": 0, "magnetic_order_without_4f_moments": "none"}, "notes_on_the_results": {"notes": ["VASP then ran HSE06 on three of the defect's structures and on the perfect cell, with the atoms held. Those are the states that were stable in r²SCAN or might become so, and the hybrid hasn't tested any other charge. The valence-band top is the perfect cell's highest level, moved by r²SCAN's step from its k-point to the true top, and the gap of 8.9 eV is HSE06's by our DFT code. The 4f electrons of Ho are held in the core, so any band edge, level or trapping that they would bring is left out.", "As the Fermi level rises through the gap, the defect's charge goes from +2 to +1, then 0. (+2/+1) lies 7.63 eV above the valence-band top and 1.26 eV below the conduction-band bottom. (+1/0) lies 7.96 eV above the valence-band top and 0.93 eV below the conduction-band bottom. No negative state was found to be stable in the gap.", "Counting from the valence-band top, the study from r²SCAN's energies, in the same gap, has (+2/+1) at 7.55 eV; (+1/0) at 7.96 eV.", "At a charge of +2, it has 6 F at 2.16 Å, where Na had 6 F at 2.27 Å. At a charge of +1, with one unpaired electron and 46% of the atoms' spin on one Ho, it has 6 F at 2.17 to 2.26 Å, where Na had 6 F at 2.27 Å, and 2 F atoms have moved 0.7 to 0.8 Å off their sites. At a charge of 0, it has 6 F at 2.18 to 2.36 Å, where Na had 6 F at 2.27 Å, and 2 F atoms have moved 0.9 to 1.0 Å off their sites.", "No run was made at a negative charge, since the search stops where PBEsol shows no level of the defect's own for more electrons, so such a state isn't ruled out.", "HSE06 often makes so wide a gap too narrow, by a few tenths of an eV or, in the widest, by over 2 eV, so levels may lie further from one edge or both than is given, and one just inside the true gap may be missed."]}, "run_times": {"this_property": ["Our DFT code, r²SCAN single point (10 atoms, 4×4×4 k-mesh): 11 s on 4 vCPUs (Intel Xeon).", "Our DFT code, HSE06 single point with band energies (10 atoms, 3×3×3 k-mesh, bands at 3 k-points): 26 s on 16 vCPUs (Intel Xeon).", "Our DFT code, r²SCAN single point with band energies (10 atoms, 5×5×5 k-mesh, bands at 4 k-points): 11 s on 4 vCPUs (Intel Xeon).", "Our DFT code, r²SCAN DFPT Γ-point phonons, permittivity and Born charges with their ground state (10 atoms, 4×4×4 k-mesh): 1.8 min on 16 vCPUs (AMD EPYC).", "pydefect, finite-size charge corrections, 11 runs: 1 to 4 s each on 4 vCPUs, summing to 26 s.", "Its runs, timed or not, include those on the perfect crystal, and the semilocal search for the defect's structures."]}}